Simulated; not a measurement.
{"formula": "AgNiF3", "space_group": "Cmcm", "property": "electronic permittivity and Born charges", "method": {"name": "HSE06 perturbation theory, with the ions held, on the structure from r²SCAN+U (U = 2.4 eV on Ni), in its magnetic order", "program": "dft", "known_error": "In our tests of HSE06 on 15 magnetic insulators, beside four in which it gave no value or didn't finish, the electronic permittivity was typically 6% from the measured one, and no crystal's mean error was much over 10%, except in two compounds of Eu, whose values were 20 and 51% too high."}, "notes": ["The indices and the reflectance, at normal incidence, hold well below the gap and above the vibrations, and the polarisability is by Clausius and Mossotti's relation. A single permittivity is a mean over directions, and the single index and the reflectance follow from the mean electronic permittivity. The principal indices are listed lowest first, and the birefringence is their spread.", "Tensors have x along a and y in the plane of a and b, and a Born tensor is that of the atom at its site's listed position, with a row for each direction of the field. An element's sites are numbered in the structure's order.", "The structure's stability wasn't tested in HSE06.", "The remaining notes are on the crystal's structure and ground state.", "In our tests on five chlorides and bromides, the gap in r²SCAN with a U was up to 1.5 eV too narrow. We have tested no fluoride, whose gap may be several eV too narrow.", "r²SCAN+U can choose the wrong magnetic order, or give one to a crystal that really has none."], "caution": "The crystal's structure or ground state is in some doubt; see the notes after the results.", "structure": {"cell": {"a": 3.009, "b": 10.575, "c": 7.586}, "sites": [["Ag", "4c", 0, 0.2548, 0.25], ["Ni", "4a", 0, 0, 0], ["F", "4c", 0, 0.9455, 0.25], ["F", "8f", 0, 0.3755, 0.5436]], "relaxed_in": "r²SCAN+U (U = 2.4 eV on Ni)", "starting_structure": "a calculated one from the Materials Project"}, "values": {"electronic_permittivity": 2.82, "refractive_index": 1.68, "principal_refractive_indices": [1.664, 1.668, 1.703], "birefringence": 0.04, "reflectance_below_the_gap": 0.064, "electronic_polarisability_Å3_per_formula_unit": 5.43, "electronic_permittivity_tensor": [[2.9, 0, 0], [0, 2.78, 0], [0, 0, 2.77]], "born_charges_e": [{"site": "Ag", "mean": 1.42, "tensor": [[1.26, 0, 0], [0, 1.54, 0], [0, 0, 1.46]]}, {"site": "Ni", "mean": 2.17, "tensor": [[2.31, 0, 0], [0, 2.05, -0.19], [0, -0.1, 2.17]]}, {"site": "F1", "mean": -1.18, "tensor": [[-0.83, 0, 0], [0, -1.11, 0], [0, 0, -1.59]]}, {"site": "F2", "mean": -1.21, "tensor": [[-1.37, 0, 0], [0, -1.24, 0.13], [0, 0.19, -1.02]]}]}, "ground_state": {"method": "r²SCAN+U", "program": "dft", "energy_above_hull_meV_per_atom": 7, "magnetic_order": "antiferromagnetic"}, "notes_on_the_results": {"notes": ["The remaining notes are on the crystal's structure and ground state.", "The crystal lies 7 meV per atom above another structure of this formula, one from our own calculations in space group Pnma."]}, "run_times": {"this_property": ["HSE06 single point (10 atoms, 48 k-points, spin-polarised): 27 s on 16 vCPUs (Intel Xeon).", "HSE06 DFPT permittivity and Born charges with their ground state (10 atoms, 48 k-points, further k-points of its own for the field's response, spin-polarised): 5.2 min on 16 vCPUs (Intel Xeon).", "Together these used 90 vCPU-minutes."]}}